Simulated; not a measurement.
{"formula": "AcAsO3", "space_group": "P2_1/m", "property": "electric field gradients and quadrupole couplings", "method": {"name": "r²SCAN", "program": "dft", "known_error": "In our tests on 74 crystals, 83 quadrupole couplings of various elements lay typically 10% from the measured ones, and within 25% four times in five, though small ones can be far off."}, "notes": ["The gradients are for atoms at rest. Vzz is the tensor's principal value of largest size. A coupling is the size of eQVzz/h, for the isotope's tabulated quadrupole moment Q (Stone, IAEA, INDC(NDS)-0833, 2021). A site's number counts its element's sites in the structure's order.", "We haven't compared a gradient at Ac with measurement, so the known error doesn't cover it.", "The values leave out spin–orbit coupling.", "The remaining notes are on the crystal's structure and ground state.", "The gap in r²SCAN is typically 20 to 30% too narrow, by our tests."], "caution": "Some of these results are doubtful; see the notes after them.", "values": {"sites": {"Ac": {"Vzz_1e21_V_per_m2": -13.7, "asymmetry": 0.82}, "As": {"Vzz_1e21_V_per_m2": -26.6, "asymmetry": 0.1, "Vzz_axis": "at 62° to its shortest bond (to O)", "isotope": "75As", "quadrupole_coupling_size_MHz": 200, "highest_NQR_line_MHz": 100}, "O1": {"Vzz_1e21_V_per_m2": 8.09, "asymmetry": 0.4, "isotope": "17O", "quadrupole_coupling_size_MHz": 5.0, "highest_NQR_line_MHz": 1.46}, "O2": {"Vzz_1e21_V_per_m2": 8.75, "asymmetry": 0.09, "isotope": "17O", "quadrupole_coupling_size_MHz": 5.42, "highest_NQR_line_MHz": 1.62}}}, "structure": {"cell": {"a": 4.56, "b": 5.417, "c": 6.462, "beta": 106.22}, "sites": [["Ac", "2e", 0.1617, 0.25, 0.2929], ["As", "2e", 0.425, 0.25, 0.8484], ["O", "2e", 0.8212, 0.25, 0.8759], ["O", "4f", 0.3111, 0.0061, 0.6608]], "relaxed_in": "r²SCAN", "starting_structure": "a guess, made by putting other elements into another crystal's structure, and relaxing or resizing it with learned potentials"}, "ground_state": {"method": "r²SCAN", "program": "dft", "energy_above_hull_meV_per_atom": 0, "magnetic_order": "none"}, "notes_on_the_results": {"notes": ["By Löwdin's projections, As's p orbital along the axis of Vzz holds 1.02 electrons, and the two across it 0.62 each on average. These counts move charge from anions to cations, so they compare only between sites with like neighbours, and to about 0.03 electron. In our tests such counts followed large changes of a gradient, but not always those of about 10%.", "Where the asymmetry is near 1, Vzz's sign and axis say little."]}, "run_times": {"this_property": ["r²SCAN single point with electric field gradients (10 atoms, 240 k-points): 28 s on 4 vCPUs (Intel Xeon).", "r²SCAN single point (10 atoms, 240 k-points): 44 s on 4 vCPUs (Intel Xeon).", "Together these used 4.8 vCPU-minutes."]}}